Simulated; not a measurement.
{"step": "Al–O + H₂O → Al–OH + H–O", "site": "one of the stack's own Al–O bonds", "place": "1.3 Å into the amorphous Al₂O₃ from interface 1, the upper cation-terminated (001) face of InP under Al₂O₃", "stack": "Al₂O₃ on In-terminated InP(001)", "series": ["the reactions of one bond (at Al210–O110, one of the stack's own Al–O bonds) in a stack of Al₂O₃ on In-terminated InP(001), by the reagent"], "model": "The clean cell has 262 atoms and is 11.8 × 11.8 Å in the plane. It repeats 19 Å of InP and 13 Å of amorphous Al₂O₃, with no vacuum. The cell is a periodic stack of 19 Å of InP(001), at its own r²SCAN lattice in the plane, and 13 Å of amorphous Al₂O₃, of about 3.2 g/cm³. The channel's two faces have 34 In–O and 2 In–H bonds. The film has just enough oxygen to close every shell. The learned potentials NEP89 and PET-MAD melted the film and cooled it over about 140 ps, with restraints that kept the faces' chosen bonds, the layers and a small dipole, and kept it from crystallising. It was chosen from several such quenches for a clean gap and a weak field in the channel, in r²SCAN, as Al₂O₃ on cation-terminated In₀.₅Ga₀.₅As(001), whose elements were then changed. r²SCAN made and undid 12 defects in it, to let it settle, and relaxed its atoms and its period. A real interface has many local structures, and this is only one model. The disorder of so small a cell leaves a built-in field of about 0.5 V/nm in the film, in HSE06, which shifts its levels with depth.", "method": "Plane-wave PAW DFT in our DFT code, with waves that fade out about a cutoff of 510 eV and end at 561, the one k-point (¼, ¼, ¼) and 0.01 eV of Gaussian smearing. A model of springs sketched routes for this step, with its possible partners and the sides from which they meet. A learned potential followed those, and proposed 3 routes. The meta-GGA r²SCAN took a single point at each one's top, and relaxed the ends of the lowest 2, with all atoms free in a fixed lattice. It ran a climbing-image nudged elastic band of five inner images on 1 of them. The screened hybrid HSE06 then relaxed that route's ends and band again. The values in the double range-separated hybrid HISS are single points on HSE06's structures. The values in r²SCAN+rVV10 and the GGA RPBE are single points on r²SCAN's structures. The periodic images of each stage's fitted dipole are removed by this study's own model of layered dielectrics. Every functional's start, top and end were solved with a search for lower electronic states. This is one step at one site of one model, and another mechanism can be lower. The energies have no vibrations, tunnelling or temperature.", "known_errors": "Against 10 measured activation energies of H₂'s reaction with dangling bonds and of the H's loss, with zero-point terms, HSE06 was 0.35 eV off on average (16% of their size). That missed our marks, but beat predicting no change between like cases. The others' mean misses were: HISS 0.36 eV (17%), r²SCAN 0.39 eV (18%). At the Si and Ge of a channel, its barriers counted from H₂ in the gas were on average 0.33 eV too low (21%), and its energies to free an H atom 0.48 eV too high (18%). Some of the measured barriers count from H₂ dissolved in the oxide, which could move that first error by 0.1 eV (6%) either way. Those are all in Si, SiGe, SiC or SiO₂, and no other material's, passivant's or step's energy was checked. In 162 cases drawn at random, a wider search from another seed found a top over 0.1 eV lower in r²SCAN for 11, by up to 1.05 eV (65% of its barrier). In 124 cases, VASP's r²SCAN barrier on the same structures differed by 0.01 eV on average (0.9%).", "notes": ["In HSE06 and r²SCAN no part of the molecule ends on the bond's own Al210.", "In HSE06 and r²SCAN the program warned that an end may lie above its minimum, which would make the barrier from it too low.", "In HSE06 and r²SCAN an atom over 5 Å away moves by over 0.4 Å between the ends, so the energies may include a change in the stack itself.", "In HSE06, HISS, r²SCAN, r²SCAN+rVV10 and RPBE the start has spin or a change of bonds elsewhere in the stack. Its energy then depends on this thin cell, so no barrier or reaction energy uses it.", "In HSE06, HISS, r²SCAN, r²SCAN+rVV10 and RPBE the top has spin or a change of bonds elsewhere in the stack. Its energy then depends on this thin cell, so no barrier or reaction energy uses it.", "In HSE06, HISS, r²SCAN, r²SCAN+rVV10 and RPBE the end has spin or a change of bonds elsewhere in the stack. Its energy then depends on this thin cell, so no barrier or reaction energy uses it."], "conventions": "The reaction energy is the end's less the start's. Each is this route's own local minimum, with the reactants or the products side by side, and their lowest form can lie well under it. Atoms keep their numbers in the clean stack, but for added ones and the site's own H, which follow those, and z runs across the layers. Each near atom is given in one periodic image, so a bond may cross the cell's edge. An IAO charge is an atom's charge in our DFT code's intrinsic atomic orbitals.", "bonds_in_HSE06": {"broken": ["In101–O263", "In102–O263", "O110–Al210", "O263–H265"], "formed": ["O110–H265", "Al130–O263", "Al138–O167", "Al143–O184", "O146–Al245", "Al248–O263"]}, "paths": {"HSE06": {"distance_along_it_angstrom": [0.0, 0.99, 1.38, 2.23, 3.12, 3.87, 4.77], "uncorrected_energy_eV": [0.0, -0.04, -0.02, 0.37, 0.11, -0.17, -0.25], "lengths_angstrom": {"In101–O263": [2.48, 3.27, 3.36, 3.51, 3.94, 4.15, 4.16], "In102–O263": [2.32, 2.27, 2.28, 2.23, 2.54, 2.97, 3.09], "O110–Al210": [2.02, 1.97, 1.99, 2.23, 2.29, 2.55, 3.07], "O110–H265": [1.6, 1.76, 1.66, 1.02, 0.96, 0.96, 0.96], "Al130–O263": [3.77, 3.35, 3.23, 3.08, 2.49, 1.98, 1.94], "Al138–O167": [2.44, 2.29, 2.17, 2.04, 1.96, 1.92, 1.91], "Al143–O184": [2.64, 2.61, 2.55, 2.52, 2.42, 2.33, 2.13], "O146–Al245": [2.55, 2.49, 2.41, 2.27, 2.19, 2.14, 2.1], "Al210–O263": [3.17, 3.29, 3.27, 3.29, 3.26, 3.29, 3.35], "Al248–O263": [3.31, 2.89, 2.77, 2.41, 1.91, 1.91, 1.92], "O263–H265": [0.99, 0.97, 0.98, 1.5, 2.13, 2.43, 2.47]}}, "r²SCAN": {"distance_along_it_angstrom": [0.0, 0.8, 1.34, 2.18, 3.08, 3.88, 4.8], "uncorrected_energy_eV": [0.0, 0.0, -0.02, 0.36, 0.08, -0.18, -0.25], "lengths_angstrom": {"In101–O263": [2.46, 3.11, 3.37, 3.53, 3.97, 4.17, 4.18], "In102–O263": [2.32, 2.26, 2.28, 2.24, 2.56, 2.99, 3.12], "O110–Al210": [2.01, 1.98, 1.99, 2.2, 2.26, 2.55, 3.04], "O110–H265": [1.61, 1.69, 1.66, 1.03, 0.97, 0.97, 0.97], "Al130–O263": [3.76, 3.43, 3.21, 3.07, 2.45, 1.98, 1.94], "Al138–O167": [2.45, 2.31, 2.16, 2.04, 1.96, 1.92, 1.92], "Al143–O184": [2.66, 2.64, 2.59, 2.56, 2.46, 2.32, 2.08], "O146–Al245": [2.54, 2.49, 2.4, 2.27, 2.19, 2.14, 2.1], "Al210–O263": [3.18, 3.27, 3.27, 3.29, 3.26, 3.31, 3.36], "Al248–O263": [3.32, 2.97, 2.76, 2.41, 1.92, 1.92, 1.92], "O263–H265": [0.99, 0.98, 0.99, 1.51, 2.17, 2.44, 2.46]}}}, "hydrogen's_vibrations_in_r²SCAN": {"moving_atoms_with_all_others_held": ["H265"], "harmonic_modes_per_cm": {"start": [807, 1089, 3151], "top": [974, 1183, 2509], "end": [469, 952, 3608]}, "note": "The top's unstable mode needs atoms that are held here, so it isn't among these, and the top's zero-point term keeps a mode too many.", "zero_point_energy_to_add_eV": {"barrier": {"H": -0.024, "D": -0.017}, "reverse_barrier": {"H": -0.023, "D": -0.016}, "reaction_energy": {"H": -0.001, "D": -0.001}}}, "electrons_in_HSE06": {"gap of InP, eV": 1.32, "start": {"iao_charges": {"O263": -0.69, "H264": 0.37, "H265": 0.37, "O110": -0.87, "Al210": 1.26}}, "top": {"iao_charges": {"O263": -0.81, "H264": 0.35, "H265": 0.38, "O110": -0.77, "Al210": 1.28}}, "end": {"iao_charges": {"O263": -0.79, "H264": 0.36, "H265": 0.38, "O110": -0.76, "Al210": 1.29}}}, "ends_in_HSE06": {"start": [{"atom": "O263", "bonds_angstrom": {"H265": 0.986, "H264": 1.01, "In102": 2.316, "In101": 2.479}, "bond_angles_degrees": [83.2, 96.8, 99.9, 100.5, 108.7, 147.8]}, {"atom": "H264", "bonds_angstrom": {"O263": 1.01}}, {"atom": "H265", "bonds_angstrom": {"O263": 0.986}}, {"atom": "O110", "bonds_angstrom": {"Al248": 1.732, "Al210": 2.018, "In98": 2.093}, "bond_angles_degrees": [93.1, 120.2, 135.7]}, {"atom": "Al210", "bonds_angstrom": {"O113": 1.844, "O217": 1.903, "O176": 1.94, "O134": 1.954, "O167": 1.983, "O110": 2.018}}], "end": [{"atom": "O263", "bonds_angstrom": {"H264": 0.965, "Al248": 1.918, "Al130": 1.937}, "bond_angles_degrees": [95.9, 98.9, 113.5]}, {"atom": "H264", "bonds_angstrom": {"O263": 0.965}}, {"atom": "H265", "bonds_angstrom": {"O110": 0.962}}, {"atom": "O110", "bonds_angstrom": {"H265": 0.962, "Al248": 1.8, "In98": 2.179}, "bond_angles_degrees": [101.2, 113.6, 144.8]}, {"atom": "Al210", "bonds_angstrom": {"O217": 1.804, "O113": 1.817, "O167": 1.883, "O134": 1.894, "O176": 1.939}}]}, "near_atoms_in_HSE06_angstrom": {"start": {"H265": [0.4, -0.02, -0.31], "O110": [-1.0, 0.18, 0.43], "O263": [1.29, -0.44, -0.23], "H264": [1.33, -0.57, 0.77], "Al248": [-0.76, 1.64, 1.33], "Al210": [-0.82, -0.98, 2.07], "In98": [-2.22, -0.41, -1.16], "O167": [1.15, -0.9, 2.25], "O113": [-0.76, -2.53, 1.07], "P90": [-0.53, -1.79, -2.33], "O176": [-0.56, 0.77, 2.86], "In101": [1.01, -2.9, -0.24], "O115": [0.71, 2.63, 1.19], "O108": [2.86, -2.12, 0.54], "O137": [-2.05, 2.79, 1.04], "In102": [3.58, -0.27, -0.57], "P93": [2.36, 1.47, -2.24], "O134": [-2.62, -0.43, 2.6], "Al130": [1.67, 0.37, 3.43], "O107": [-3.71, -1.24, 0.07], "Al241": [2.87, -1.9, 2.29], "O217": [-0.84, -2.05, 3.64], "O182": [3.41, -0.26, 3.07], "Al252": [-2.14, 0.77, 3.93], "H114": [4.19, 0.77, 0.66], "O229": [1.74, 2.14, 3.8], "Al138": [0.77, -2.28, 4.23], "Al245": [-2.29, -2.88, 4.28], "O184": [-5.09, 3.7, 2.05], "Al143": [-3.82, 5.79, 1.06], "O146": [-3.37, -4.78, 5.59]}, "top, those over 0.1 Å from the start": {"H265": [0.0, 0.0, 0.0], "O110": [-0.96, 0.1, 0.34], "O263": [1.39, 0.43, 0.36], "H264": [1.4, -0.28, 1.03], "Al248": [-0.52, 1.58, 1.27], "Al210": [-0.86, -1.13, 2.19], "In98": [-2.27, -0.48, -1.25], "O167": [1.04, -1.16, 2.47], "O113": [-0.86, -2.58, 1.09], "O176": [-0.42, 0.71, 2.81], "In101": [0.94, -3.0, -0.22], "O115": [0.68, 2.87, 1.23], "O108": [2.63, -1.97, 0.51], "O137": [-1.94, 2.62, 1.02], "In102": [3.41, -0.07, -0.43], "Al130": [1.54, 0.37, 3.44], "O217": [-0.91, -2.16, 3.74], "H114": [4.49, 0.8, 0.6], "Al245": [-2.35, -3.03, 4.39], "Al143": [-3.85, 5.67, 1.07]}, "end, those over 0.1 Å from the start": {"H265": [0.13, 0.17, -0.58], "O110": [-0.65, 0.51, -0.15], "O263": [1.49, 0.87, 1.35], "H264": [1.58, -0.04, 1.02], "Al248": [-0.3, 1.54, 1.28], "Al210": [-0.91, -1.23, 2.36], "In98": [-2.23, -0.49, -1.27], "O167": [0.96, -1.32, 2.5], "O113": [-1.01, -2.53, 1.1], "P90": [-0.46, -1.86, -2.28], "O176": [-0.56, 0.62, 2.8], "In101": [0.86, -2.95, -0.18], "O115": [0.54, 3.13, 1.26], "O108": [2.52, -1.76, 0.49], "O137": [-1.89, 2.48, 1.04], "In102": [3.71, -0.2, -0.52], "P93": [2.28, 1.41, -2.05], "Al130": [1.56, 0.4, 3.23], "O217": [-0.94, -2.25, 3.85], "O182": [3.36, -0.3, 2.99], "H114": [4.56, 0.77, 0.6], "Al245": [-2.41, -3.11, 4.48], "O184": [-5.06, 3.84, 2.1], "Al143": [-4.01, 5.42, 1.14], "O146": [-3.32, -4.67, 5.54]}}, "run_times": ["r²SCAN relaxation in our DFT code (262 atoms): 101 s on 16 vCPUs (AMD EPYC).", "r²SCAN single point with a search for lower states in our DFT code, 4 runs (262 to 265 atoms): 168 to 360 s each on 16 vCPUs (AMD EPYC, Intel Xeon).", "sketches of the reaction's routes from a model of springs: 4 s on 2 vCPUs (AMD EPYC).", "searches for saddles and their ends with a learned potential, and not DFT (265 atoms): 81 s on one shared H100.", "r²SCAN single point in our DFT code, 3 runs (265 atoms): 66 to 100 s each on 16 vCPUs (AMD EPYC).", "r²SCAN relaxation of a reaction's end in our DFT code, 4 runs (265 atoms): 220 to 601 s each on 16 vCPUs (AMD EPYC, AMD EPYC 9755, Intel Xeon).", "r²SCAN elastic band in our DFT code (265 atoms): 656 s on 32 vCPUs (Intel Xeon).", "HSE06 relaxation in our DFT code (262 atoms): 233 s on 32 vCPUs (AMD EPYC).", "HSE06 single point with a search for lower states in our DFT code (262 atoms): 54 s on one H200.", "HSE06 relaxation of a reaction's end in our DFT code, 2 runs (265 atoms): 296 to 464 s each on 32 vCPUs (AMD EPYC, AMD EPYC 9755).", "HSE06 elastic band in our DFT code (265 atoms): 4,582 s on 32 vCPUs (Intel Xeon).", "HSE06 single point with a search for lower states in our DFT code, 3 runs (265 atoms): 1,617 to 2,648 s each on 32 vCPUs (Intel Xeon).", "HISS single point with a search for lower states in our DFT code, 3 runs (265 atoms): 1,226 to 1,569 s each on 32 vCPUs (Intel Xeon).", "HISS single point with a search for lower states in our DFT code (262 atoms): 61 s on one H200.", "RPBE single point with a search for lower states in our DFT code, 4 runs (262 to 265 atoms): 146 to 175 s each on 16 vCPUs (AMD EPYC, Intel Xeon).", "r²SCAN+rVV10 single point with a search for lower states in our DFT code, 4 runs (262 to 265 atoms): 230 to 330 s each on 16 vCPUs (AMD EPYC, Intel Xeon).", "r²SCAN displacements of hydrogen in our DFT code, 3 runs (265 atoms): 274 to 422 s each on 16 vCPUs (AMD EPYC 9755, Intel Xeon)."]}